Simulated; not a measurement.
{"property": "hyperfine couplings of a paramagnetic defect, as ESR and ENDOR would see them", "host": "bulk hexagonal BN", "formula": "BN", "defect": "N on a site of B next to O on a site of N", "symbol": "N_B–O_N", "charge": 0, "spin_S": "1/2", "method": "Every coupling is calculated by DFT, and not measured, in the plane-wave PAW program VASP 6.6.1 (a patched build), with the tensors as in Szász, Hornos, Marsman and Gali (Phys. Rev. B 88, 075202). Each is under its method's name: the screened hybrid HSE06; DD-PBE0, an unscreened hybrid with a share of 1/ε∞ = 0.262 of exact exchange (with ε∞ from r²SCAN in our DFT code); the meta-GGA r²SCAN; or the GGA PBEsol. With less exact exchange a trapped carrier tends to spread further. The cell has 168 sites, on the measured lattice (Wyckoff, Crystal Structures, volume 1, 1963), with the Γ point alone, a cutoff of 400 eV and the PAW files B, N and O. The starting structure and the spin came from an earlier search over sites, shapes and spins, in r²SCAN and HSE06 in our DFT code. HSE06 relaxed it at that spin, aiming at forces under 0.05 eV/Å. Each method was then made self-consistent at that one structure and spin, from HSE06's orbitals. The contact term includes VASP's perturbative term for the core's polarisation at B, N and O, which VASP finds with a GGA's potential in every method. The calculation is scalar-relativistic, with no spin–orbit coupling, and so has no g shift and no orbital term. It has no vibrations either. Nuclear spins, moments and abundances are from EasySpin's table, after Stone (IAEA INDC(NDS)-0658 and 0650).", "lab_check": "For nuclei other than transition-metal guests' own, the method passed its check against 73 measured couplings of 45 centres: HSE06's median error in a coupling's size was 7%, with 65 within 30%. DD-PBE0's was 7%, r²SCAN's 10% and PBEsol's 19%. HSE06's median error in 16 measured quadrupole couplings' sizes was 8%, and 58 of 71 centres had the point group of their source's model. Signs weren't checked, and many of the measured values were read from abstracts or from others' tables. Another 8 measured centres have no finished calculation.", "known_error": "In tests in HSE06 on a few centres, the largest coupling of the atom with the most spin changed by up to 7% in a cell twice as large (5 centres, in SiC, AlN, Si₃N₄ and HfO₂), by up to 3% with a higher cutoff and finer grids (9 centres), and by under 1% when relaxed further (10). In the first two of those tests, weaker couplings changed by up to 11% and 6%. All of those were at the Γ point. For five more centres in smaller cells of InGaZnO₄, In₂O₃ and ZnO, three of them at a mean-value point, the higher cutoff and finer grids changed none by over 4%. In narrower gaps the spin reaches further, and the errors are larger: for Se⁺ in Si, in PBEsol, 512 sites on a mesh changed the nearest Si's coupling by about 20%, and a weaker one by over a factor of two. Each PAW file was tested on a few small radicals or free ions, against all-electron X2C in PySCF in the same functional, with the coupling's operator by our own code. Each isotope below has VASP's error in a for the worst test with s-like spin, and for the worst with pure p or d spin, whose a comes from polarisation alone, where there was such a test. Those errors are percentages of the all-electron HSE06 value, and a positive one lies on the side away from zero. With p or d spin, much of r²SCAN's and PBEsol's difference from HSE06 in a is this error in the core's treatment, so b and the atoms' spins compare the functionals more fairly. The field gradients weren't tested in that way. Quadrupole couplings of B, Zn, Ga, Ge and In may be somewhat off. Searching 61 defects again, with three times the random moves, found a lower state at 7 of their 183 stable charges (4%).", "definitions": "Couplings are for H = S·A·I, with the state's whole spin S, and include the sign of the isotope's magnetic moment. The isotropic part a is the contact term. The axial part b is half of the dipolar principal value of largest size, so an axial tensor has a + 2b along its axis and a − b across it. At g = 2, 28.0 MHz splits a line by 1 mT. Vzz is the electric field gradient's principal value of largest size, and η is |Vxx − Vyy|/|Vzz|. In the methods other than HSE06, b and Vzz are from the principal values whose axes lie nearest to HSE06's. An atom's spin is the net spin, in electrons, of all the space that is nearer to it than to any other atom, so a vacancy's is shared among its neighbours. The parts by angular momentum are those within its PAW sphere, which misses much of a diffuse orbital and can take in some of a neighbour's. Places are in Å from the defect's middle. They and the axes are in the Cartesian frame of the primitive cell below. A small v is a vacancy.", "structure_in_HSE06": {"in_words": "One O lies 0.67 Å from a 3-fold site of N, with 2 B at 1.37 Å. One N lies 0.67 Å from a 3-fold site of B, with 2 N at 1.39 Å. Those two atoms are 2.30 Å apart.", "atoms_as_element_x_y_z_spin": ["O -0.84 -0.49 -0.62 0.02", "N 0.84 0.49 0.62 0.68", "B -0.70 -1.81 -0.25 0.00", "B -1.90 0.29 -0.25 0.00", "N 1.93 -0.24 0.15 0.06", "N 0.76 1.80 0.15 0.06"]}, "spin_on_all_atoms_by_element": {"HSE06": {"B": 0.15, "N": 0.83, "O": 0.02}, "DD-PBE0": {"B": 0.14, "N": 0.83, "O": 0.02}, "r²SCAN": {"B": 0.16, "N": 0.82, "O": 0.03}, "PBEsol": {"B": 0.19, "N": 0.78, "O": 0.03}}, "isotopes": {"¹⁴N": {"I": "1", "γ/2π_MHz/T": 3.078, "Q_barn": 0.02044, "natural_abundance_percent": 99.632, "tests_on_radicals": {"with s-like spin": {"all_electron_a_in_HSE06_MHz": 127, "VASP's_error_percent": {"HSE06": 2, "r²SCAN": 13, "PBEsol": 5}}, "with pure p spin": {"all_electron_a_in_HSE06_MHz": 26.2, "VASP's_error_percent": {"HSE06": 6, "r²SCAN": 67, "PBEsol": 22}}, "VASP's_error_in_b_in_HSE06_percent": 3}}, "¹⁷O": {"I": "5/2", "γ/2π_MHz/T": -5.774, "Q_barn": -0.0256, "natural_abundance_percent": 0.038, "tests_on_radicals": {"with s-like spin": {"all_electron_a_in_HSE06_MHz": -275, "VASP's_error_percent": {"HSE06": 3, "r²SCAN": 15, "PBEsol": 6}}, "with pure p spin": {"all_electron_a_in_HSE06_MHz": -58.8, "VASP's_error_percent": {"HSE06": 5, "r²SCAN": 69, "PBEsol": 19}}, "VASP's_error_in_b_in_HSE06_percent": 2}}, "¹¹B": {"I": "3/2", "γ/2π_MHz/T": 13.663, "Q_barn": 0.04059, "natural_abundance_percent": 80.1, "tests_on_radicals": {"with s-like spin": {"all_electron_a_in_HSE06_MHz": 375, "VASP's_error_percent": {"HSE06": 1, "r²SCAN": 2, "PBEsol": 4}}, "with pure p spin": {"all_electron_a_in_HSE06_MHz": -22.0, "VASP's_error_percent": {"HSE06": 99, "r²SCAN": -81, "PBEsol": 5}}, "VASP's_error_in_b_in_HSE06_percent": 2}}}, "about_the_shells": "No symmetry was imposed on the runs. The approximate point group has those of the crystal's operations that keep the nearby atoms within 0.07 Å (0.2 Å in a flexible network, if its bonds match), and the main spins and their couplings within 15%, in HSE06 or on a mesh if one was run. Spins and tensors are averaged over it, since the supercell and its k-point often have less symmetry than the defect. Where they split like nuclei by more than that, the group found is too low. A shell is the nuclei of one element that lie about as far from the defect's middle and whose principal values match within about 5% of the largest, by symmetry or by chance. Its values are their mean, and its place, neighbours and axis are those of one of them. Only the defect's own atoms, those with the most spin and the most strongly coupled are given, and none that lies nearly as close to the defect's image in the next cell. The values are for one frozen structure, whose spin can be gathered on fewer atoms than ESR finds. A real centre that hops or tunnels between like distortions shows their average, and one on another of the host's sites may differ.", "approximate_point_group": "Cs", "shells": [{"nucleus": "¹⁴N", "count": 1, "role": "the defect's own and the one with the most spin in HSE06", "place_Å": "0.84 0.49 0.62", "neighbours": "2 N at 1.39 Å", "spin_on_each_atom": {"HSE06": 0.677, "DD-PBE0": 0.681, "r²SCAN": 0.667, "PBEsol": 0.596}, "spin_in_its_sphere_in_HSE06": {"s": 0.023, "p": 0.498}, "isotropic_a_MHz": {"HSE06": 42.4, "DD-PBE0": 42.9, "r²SCAN": 62.6, "PBEsol": 24.3}, "core's_part_of_a_in_HSE06_MHz": -40.3, "axial_b_MHz": {"HSE06": 40.9, "DD-PBE0": 41.2, "r²SCAN": 41.5, "PBEsol": 35.4}, "principal_values_in_HSE06_MHz": [124, 2.23, 0.7], "axis_of_b_in_HSE06": "0.55 0.32 0.77", "quadrupole_coupling_eQVzz/h_MHz": {"HSE06": 4.6, "DD-PBE0": 4.61, "r²SCAN": 4.56, "PBEsol": 4.45}, "η_in_HSE06": 0.59}, {"nucleus": "¹⁷O", "count": 1, "role": "the defect's own", "place_Å": "-0.84 -0.49 -0.62", "from_the_nearest_atom_with_the_most_spin_Å": 2.3, "neighbours": "2 B at 1.37 Å", "spin_on_each_atom": {"HSE06": 0.024, "DD-PBE0": 0.023, "r²SCAN": 0.026, "PBEsol": 0.029}, "spin_in_its_sphere_in_HSE06": {"s": 0.003, "p": 0.017}, "isotropic_a_MHz": {"HSE06": -24.4, "DD-PBE0": -24.3, "r²SCAN": -26.5, "PBEsol": -25.0}, "core's_part_of_a_in_HSE06_MHz": 2.75, "axial_b_MHz": {"HSE06": -4.38, "DD-PBE0": -4.35, "r²SCAN": -4.91, "PBEsol": -4.82}, "principal_values_in_HSE06_MHz": [-33.2, -20.0, -20.0], "axis_of_b_in_HSE06": "0.80 0.46 0.39", "quadrupole_coupling_eQVzz/h_MHz": {"HSE06": 6.01, "DD-PBE0": 6.03, "r²SCAN": 5.88, "PBEsol": 5.66}, "η_in_HSE06": 0.88}, {"nucleus": "¹¹B", "count": 2, "place_Å": "3.20 0.43 0.04", "from_the_nearest_atom_with_the_most_spin_Å": 2.43, "neighbours": "3 N at 1.43 to 1.44 Å", "spin_on_each_atom": {"HSE06": 0.02, "DD-PBE0": 0.02, "r²SCAN": 0.021, "PBEsol": 0.022}, "spin_in_its_sphere_in_HSE06": {"s": 0.003, "p": 0.011}, "isotropic_a_MHz": {"HSE06": 12.8, "DD-PBE0": 12.8, "r²SCAN": 14.4, "PBEsol": 12.6}, "core's_part_of_a_in_HSE06_MHz": -1.74, "axial_b_MHz": {"HSE06": 2.75, "DD-PBE0": 2.75, "r²SCAN": 2.92, "PBEsol": 2.73}, "principal_values_in_HSE06_MHz": [18.3, 10.5, 9.47], "axis_of_b_in_HSE06": "0.75 0.30 -0.59", "quadrupole_coupling_eQVzz/h_MHz": {"HSE06": 3.63, "DD-PBE0": 3.65, "r²SCAN": 3.65, "PBEsol": 3.34}, "η_in_HSE06": 0.09}, {"nucleus": "¹¹B", "count": 2, "place_Å": "1.85 -1.71 0.03", "from_the_nearest_atom_with_the_most_spin_Å": 2.49, "neighbours": "3 N at 1.46 to 1.48 Å", "spin_on_each_atom": {"HSE06": 0.038, "DD-PBE0": 0.037, "r²SCAN": 0.04, "PBEsol": 0.047}, "spin_in_its_sphere_in_HSE06": {"s": 0.003, "p": 0.02}, "isotropic_a_MHz": {"HSE06": 11.4, "DD-PBE0": 11.4, "r²SCAN": 13.6, "PBEsol": 12.0}, "core's_part_of_a_in_HSE06_MHz": -3.32, "axial_b_MHz": {"HSE06": 2.72, "DD-PBE0": 2.69, "r²SCAN": 3.02, "PBEsol": 3.26}, "principal_values_in_HSE06_MHz": [16.8, 9.93, 7.4], "axis_of_b_in_HSE06": "-0.06 0.71 -0.71", "quadrupole_coupling_eQVzz/h_MHz": {"HSE06": 3.45, "DD-PBE0": 3.47, "r²SCAN": 3.43, "PBEsol": 3.1}, "η_in_HSE06": 0.09}, {"nucleus": "¹⁴N", "count": 2, "place_Å": "1.93 -0.24 0.15", "from_the_nearest_atom_with_the_most_spin_Å": 1.39, "neighbours": "1 N at 1.39 Å and 2 B at 1.44 to 1.48 Å", "spin_on_each_atom": {"HSE06": 0.058, "DD-PBE0": 0.058, "r²SCAN": 0.056, "PBEsol": 0.067}, "spin_in_its_sphere_in_HSE06": {"s": -0.001, "p": 0.024}, "isotropic_a_MHz": {"HSE06": -2.53, "DD-PBE0": -2.59, "r²SCAN": 0.76, "PBEsol": -3.06}, "core's_part_of_a_in_HSE06_MHz": -2.39, "axial_b_MHz": {"HSE06": 3.4, "DD-PBE0": 3.39, "r²SCAN": 3.26, "PBEsol": 3.48}, "principal_values_in_HSE06_MHz": [-6.41, -5.45, 4.26], "axis_of_b_in_HSE06": "0.33 0.22 0.92", "quadrupole_coupling_eQVzz/h_MHz": {"HSE06": 3.64, "DD-PBE0": 3.66, "r²SCAN": 3.68, "PBEsol": 3.36}, "η_in_HSE06": 0.39}, {"nucleus": "¹¹B", "count": 2, "place_Å": "1.90 -0.36 3.42", "from_the_nearest_atom_with_the_most_spin_Å": 3.12, "neighbours": "3 N at 1.44 to 1.45 Å", "spin_on_each_atom": {"HSE06": 0.0, "DD-PBE0": 0.0, "r²SCAN": 0.0, "PBEsol": 0.001}, "isotropic_a_MHz": {"HSE06": -0.08, "DD-PBE0": -0.08, "r²SCAN": -0.04, "PBEsol": -0.1}, "core's_part_of_a_in_HSE06_MHz": 0.02, "axial_b_MHz": {"HSE06": 0.7, "DD-PBE0": 0.7, "r²SCAN": 0.69, "PBEsol": 0.65}, "principal_values_in_HSE06_MHz": [1.33, -0.84, -0.72], "axis_of_b_in_HSE06": "0.30 -0.32 0.90", "quadrupole_coupling_eQVzz/h_MHz": {"HSE06": 3.72, "DD-PBE0": 3.74, "r²SCAN": 3.75, "PBEsol": 3.45}, "η_in_HSE06": 0.03}, {"nucleus": "¹¹B", "count": 2, "place_Å": "-0.70 -1.81 -0.25", "from_the_nearest_atom_with_the_most_spin_Å": 2.9, "neighbours": "1 O at 1.37 Å and 2 N at 1.43 to 1.45 Å", "spin_on_each_atom": {"HSE06": 0.002, "DD-PBE0": 0.002, "r²SCAN": 0.003, "PBEsol": 0.004}, "spin_in_its_sphere_in_HSE06": {"p": 0.002}, "isotropic_a_MHz": {"HSE06": -0.12, "DD-PBE0": -0.12, "r²SCAN": -0.12, "PBEsol": 0.15}, "core's_part_of_a_in_HSE06_MHz": -0.3, "axial_b_MHz": {"HSE06": 0.68, "DD-PBE0": 0.69, "r²SCAN": 0.66, "PBEsol": 0.55}, "principal_values_in_HSE06_MHz": [1.24, -1.05, -0.57], "axis_of_b_in_HSE06": "0.51 0.82 0.26", "quadrupole_coupling_eQVzz/h_MHz": {"HSE06": 3.68, "DD-PBE0": 3.7, "r²SCAN": 3.69, "PBEsol": 3.39}, "η_in_HSE06": 0.23}, {"nucleus": "¹¹B", "count": 1, "place_Å": "-0.60 -0.36 3.40", "from_the_nearest_atom_with_the_most_spin_Å": 3.25, "neighbours": "3 N at 1.44 to 1.45 Å", "spin_on_each_atom": {"HSE06": 0.001, "DD-PBE0": 0.001, "r²SCAN": 0.001, "PBEsol": 0.002}, "spin_in_its_sphere_in_HSE06": {"p": 0.001}, "isotropic_a_MHz": {"HSE06": -0.07, "DD-PBE0": -0.06, "r²SCAN": -0.05, "PBEsol": 0.01}, "core's_part_of_a_in_HSE06_MHz": -0.14, "axial_b_MHz": {"HSE06": 0.61, "DD-PBE0": 0.61, "r²SCAN": 0.61, "PBEsol": 0.61}, "principal_values_in_HSE06_MHz": [1.16, -0.76, -0.6], "axis_of_b_in_HSE06": "-0.45 -0.26 0.86", "quadrupole_coupling_eQVzz/h_MHz": {"HSE06": 3.72, "DD-PBE0": 3.74, "r²SCAN": 3.75, "PBEsol": 3.45}, "η_in_HSE06": 0.03}], "agreement_between_methods": {"about": "Each is against HSE06. The overlap is 1 − Σ|s − s′|/Σ(|s| + |s′|) over all atoms, and is 1 where their spins are the same. The counts and the mean are over the shells above that have a principal value of 5 MHz or more in HSE06, and the mean is of the changes' sizes, in the principal value whose axis lies nearest to that of HSE06's largest. DD-PBE0 has nearly HSE06's share of exact exchange in this host, so their agreement is little test.", "DD-PBE0": {"overlap_of_the_atoms'_spins": 1.0, "shells_with_the_same_sign_of_a": "5 of 5", "same_strongest_shell": true, "mean_change_in_the_largest_principal_value_percent": 0}, "r²SCAN": {"overlap_of_the_atoms'_spins": 0.98, "shells_with_the_same_sign_of_a": "4 of 5", "same_strongest_shell": true, "mean_change_in_the_largest_principal_value_percent": 21}, "PBEsol": {"overlap_of_the_atoms'_spins": 0.92, "shells_with_the_same_sign_of_a": "5 of 5", "same_strongest_shell": true, "mean_change_in_the_largest_principal_value_percent": 10}}, "host_crystal": {"space_group": "P6_3/mmc", "primitive_cell_Å": ["2.5040 0.0000 0.0000", "-1.2520 2.1685 0.0000", "0.0000 0.0000 6.6610"], "supercell_matrix": [[-2, 3, -1], [-2, 3, 1], [5, 3, -1]], "nearest_image_Å": 12.8}, "run_times": ["a rough start in PBEsol or PBEsol+U, an HSE06 relaxation, and the couplings in HSE06 and then in the three other methods, in VASP (168 atoms): 2,269 s on 16 vCPUs (AMD EPYC)."]}